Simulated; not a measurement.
{"formula": "RbSb2", "space_group": "C2/m", "property": "self-trapping of a carrier as a small polaron", "of": {"carrier": "electron"}, "method": {"name": "r²SCAN+rVV10 supercell at one k-point, searched from several distortions in PBEsol, with the carrier's self-interaction avoided by taking its energy from an orbital of the distorted, neutral cell and its forces from a run with a twentieth of it, and corrected for the cell's size", "program": "VASP 6.6.1, with our DFT code for the permittivities, and pydefect 0.10.1 for the correction", "known_error": "In 34 cases in oxides and halides, of which only three were free holes, it agreed with measurement on whether a carrier traps itself."}, "notes": ["A starting distortion around a single atom was calculated for Rb, and for no other element.", "The values leave out spin–orbit coupling.", "The remaining notes are on the crystal's structure and ground state.", "Without spin–orbit coupling, a narrow gap in r²SCAN+rVV10 of a compound of Sb, Te, Hg or Tl can be too wide as well as too narrow."], "structure": {"cell": {"a": 13.911, "b": 4.166, "c": 8.592, "beta": 105.25}, "sites": [["Rb", "4i", 0.1637, 0, 0.1993], ["Sb", "4i", 0.0968, 0, 0.6093], ["Sb", "4i", 0.4331, 0, 0.1847]], "relaxed_in": "r²SCAN+rVV10", "starting_structure": "a calculated one from the Materials Project"}, "values": {"trapping_energy_eV": 0.0}, "ground_state": {"method": "r²SCAN+rVV10", "program": "our DFT code", "energy_above_hull_meV_per_atom": 0, "magnetic_order": "none"}, "notes_on_the_results": {"notes": ["The supercell has 48 atoms, and its images lie 12.0 Å apart. In that cell, at one mean-value k-point, away from Γ, VASP relaxed two starting distortions with PBEsol, in which none bound the electron, and then the likeliest of them with r²SCAN+rVV10. In r²SCAN+rVV10, at that k-point, the undistorted cell's lowest empty orbital is 70% on Sb and 30% on Rb, counting only what lies within spheres about the atoms, which would miss much of it if it is s-like.", "No self-trapped electron was found. Held on a bonded pair of Sb that were 2.86 Å apart, it costs 0.39 eV more than a free electron at the conduction-band bottom, and is on the verge of spreading out. So the trapping energy is given as 0. A large polaron, wider than the cell, isn't ruled out."]}, "run_times": {"this_property": ["Our DFT code, r²SCAN single point, 2 runs (6 atoms): 6 s (36 k-points) and 29 s (200 k-points) on 4 vCPUs.", "Our DFT code, r²SCAN single point with band energies (6 atoms, 120 k-points, bands at 168 k-points): 10 s on 16 vCPUs (AMD EPYC).", "Our DFT code, r²SCAN single point with band energies (6 atoms, 120 k-points, bands at 35 k-points): 13 s on 4 vCPUs (AMD EPYC).", "Our DFT code, r²SCAN DFPT Γ-point phonons, permittivity and Born charges with their ground state (6 atoms, 120 k-points, 605-point k-mesh for the density and further k-points of its own for the field's response): 52 s on 16 vCPUs (AMD EPYC).", "pydefect, finite-size charge corrections, 2 runs: 4 s each on 4 vCPUs (AMD EPYC)."]}}